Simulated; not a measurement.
{"subject": "4H-SiC with In on 2.78% of the Si sites (1.3×10²¹ cm⁻³)", "series": ["Dopants on 2.78% of the Si sites of 4H-SiC (1.3×10²¹ cm⁻³)", "In on Si in 4H-SiC"], "host": {"name": "4H-SiC", "space_group": "P6_3mc", "conventional_vectors_ang": {"a": [1.539, -2.665, 0.0], "b": [-3.078, 0.0, 0.0], "c": [0.0, 0.0, -10.077]}, "about": "Its lattice was relaxed beforehand in our DFT code, with r²SCAN.", "conduction_edge_at": "M", "valence_edge_at": "Γ"}, "cell": {"about": "One neutral dopant in a periodic cell with the undoped lattice, so the dopants form an ordered array, all of them substitutional, with no pairs, clusters or compensating defects. It doesn't show whether so much can be dissolved, or how much of it would be active in a real sample. In particular, one neutral dopant can't form a negative DX centre by taking another's electron.", "formula": "Si35C36In", "nearest_dopants_apart_ang": 9.2, "vectors_ang": [[9.233, 0.0, 0.0], [-4.617, 7.996, 0.0], [0.0, 0.0, 10.077]]}, "structure": {"method": "r²SCAN in VASP 6.6.1 (our patched build), on a k-mesh of 3×3×3, through Γ, with our own optimiser. PBEsol first relaxed 12 starts with no symmetry in a cell of 72 atoms: the dopant on each of the 2 distinct sites, and on the best one or two, with its neighbours moved out or in, with a bond broken in either of two ways, and shaken. r²SCAN then relaxed the lowest few there, each with the symmetry that it nearly had, and the best once more with no symmetry and a bond stretched. A form with less symmetry is taken only if it's lower by about 0.03 eV. In r²SCAN, a dopant whose valence differs from the replaced atom's began with a moment, and unless one is given lost it, or was lower without it. A hybrid's own relaxation, which wasn't run, might trap a carrier that this leaves free.", "site": "Si 2b, beside 4 C (hexagonal)", "point_group": "3m", "keeps_the_site's_symmetry": true, "dopant's_move_ang": 0.02, "bonds_ang": ["C 2.105", "C 2.127", "C 2.127", "C 2.127"], "the_replaced_atom's_bonds_ang": ["C 1.886", "C 1.886", "C 1.886", "C 1.895"], "atoms_near_the_dopant_ang": ["In 0.000 0.000 0.000", "C 0.000 0.000 2.105", "C 1.726 0.996 -0.743", "C -1.726 0.996 -0.743", "C 0.000 -1.993 -0.743", "Si -1.553 2.680 -0.021", "Si 1.544 -2.685 -0.021", "Si 3.097 0.005 -0.021", "Si 1.553 2.680 -0.021", "Si -3.097 0.005 -0.021", "Si -1.544 -2.685 -0.021", "Si 1.544 0.891 2.547", "Si -1.544 0.891 2.547", "Si 0.000 -1.783 2.547", "Si 1.565 0.904 -2.573", "Si -1.565 0.904 -2.573", "Si 0.000 -1.807 -2.573", "C -1.538 2.660 1.873", "C 1.535 -2.662 1.873", "C 3.073 0.002 1.873", "C 1.538 2.660 1.873", "C -3.073 0.002 1.873", "C -1.535 -2.662 1.873", "C 0.000 3.553 -0.651", "C 3.077 -1.777 -0.651", "C -3.077 -1.777 -0.651", "C 1.541 -0.890 -3.161", "C 0.000 1.780 -3.161", "C -1.541 -0.890 -3.161"], "other_forms": [{"energy_over_it_eV": 0.04, "site": "Si 2a, beside 4 C (quasi-cubic)", "point_group": "3m", "keeps_the_site's_symmetry": true, "dopant's_move_ang": 0.03, "bonds_ang": ["C 2.102", "C 2.128", "C 2.128", "C 2.128"]}], "notes": ["Another site or form lies close, and the other methods might prefer it."]}, "lattice_strain": {"method": "r²SCAN in VASP 6.6.1 (our patched build): the doped cell's stress, less the undoped cell's and corrected for the plane waves' cutoff and the forces left on its atoms, over the host's stiffness. This is the strain that would free the cell, to first order, averaged over the dopant's orientations. It includes the free carriers' own effect. The bands below are at the undoped lattice, and the gap's further change is the undoped host's under this strain, in r²SCAN.", "known_error": "Against measured lattices, for 17 dopants in Si, Ge, diamond, GaAs, GaSb and two oxides, the median error in the strain over the dopants' density was 0.25 Å³, or 9%, with every sign right, which passed our check. In those oxides, Nb's in SrTiO₃ was 1% too large, and Sn's in In₂O₃ 37% too small. It has no layered host.", "mean_linear_strain_percent": 0.469, "by_axis_percent": {"across c": 0.405, "along c": 0.596}, "linear_strain_over_the_dopants'_density_ang3": 3.49, "gap's_further_change_eV": -0.018}, "bands": {"method": "Each method is a self-consistent run in VASP 6.6.1 (our patched build) on the structure above, with a Gaussian smearing of 0.08 eV and no spin–orbit coupling. Our own script unfolds its orbitals by projecting them on the host's Bloch states. A doped cell's band edge is where most of the weight of the host's edge state has gone, so the dopant's own states may lie in the gap beyond it. Where the dopant splits degenerate states, an edge or valley is the mean of those that fold onto one k-point of the cell. Changes are from the same cell with no dopant, and an edge's own shift is against the mean potential at the cores of the host's atoms beyond the dopant's neighbours. A share on an atom is that of the weight within all the atoms' spheres. Carriers count as free where over half of their orbital (or 35%, if that gives a whole number of them) lies on the host's few states nearest the edge, or nearly all on its nearest dozen, and the edge itself holds some. Two filled orbitals that share one such state evenly count as one. The plane waves reach 430 eV, with the PAW files C_GW, In_d_GW and Si_GW. Levels are from the doped cell's valence edge, and their ranges are over the k-points that were run. The dopant's own are the states with over a quarter of their weight on it, within the energies that were looked at. For these levels, an edge that isn't well defined is taken as the undoped cell's, aligned by the potential at the cores, or, in a cell with no free carriers or partly filled band, as its lowest empty level, if that is higher.", "known_error": "Which of a dopant's carriers are bound, and its own levels, weren't checked against measurements, and one dopant in a cell can't be a mixture of charge states. Mo on 6.25% of In₂O₃'s In sites has no free electrons here in HSE06, though measured Mo-doped films have 2 to 5×10²⁰ cm⁻³. In our tests on F in ZnO and Al in Si, a cutoff of 620 eV with finer grids moved the meta-GGAs' change of gap, Fermi level and mass by at most 1%. For Al in 54 atoms of Si, a finer k-mesh moved HSE06's by 3%, 1% and under 1%. The array's shape matters. For 147 dopants in two shapes of cell, scaled to one concentration, r²SCAN's change of gap differed by a median of 0.012 eV (28% of it), and for one in ten by over 0.04 eV, or more than its own size.", "HSE06, a screened hybrid": {"k_mesh": "2×2×2, shifted off Γ", "spin": "It was started with a moment, and the array's moments are all parallel. An edge's level is the two spins' mean.", "outcome": "The dopant mixes so strongly with the host's valence band that its holes are neither clearly free nor clearly bound, so they are given no number, Fermi level or mass.", "moment_bohr_magnetons": {"cell": 1.0, "in_the_dopant's_sphere": 0.08, "in_its_neighbours'": 0.34}, "undoped_gap_eV": 3.137, "conduction_edge": {"shift_eV": 0.079, "weight_kept_percent": 97, "on_the_dopant_percent": 1.5, "split_in_the_minority_spin_between": [{"shift_eV": 0.053, "weight_percent": 81}, {"shift_eV": 0.248, "weight_percent": 16}], "minority_spin_over_majority_eV": 0.011}, "valence_edge": {"note": "It isn't well defined, since the dopant spreads its weight over levels that lie well apart.", "split_in_the_minority_spin_between": [{"shift_eV": -0.193, "weight_percent": 63}, {"shift_eV": 0.67, "weight_percent": 33}]}, "impurity_bands_in_the_gap": [{"spin": "minority", "range_at_its_few_k_points_eV": [0.47, 0.67], "on_the_dopant_percent": 15, "on_its_neighbours_percent": 36, "can_hold_electrons": 1}], "energies_looked_at_eV": [-1.0, 6.7], "notes": ["Its k-mesh is too coarse to give a wide band's mean level or filling, and may part one such band into several entries."]}, "r²SCAN, a meta-GGA": {"k_mesh": "6×6×6, shifted off Γ", "spin": "It was started with a moment, and the array's moments are all parallel. An edge's level is the two spins' mean.", "outcome": "The dopant mixes so strongly with the host's valence band that its holes are neither clearly free nor clearly bound, so they are given no number, Fermi level or mass.", "moment_bohr_magnetons": {"cell": 0.82, "in_the_dopant's_sphere": 0.06, "in_its_neighbours'": 0.26}, "undoped_gap_eV": 2.605, "conduction_edge": {"shift_eV": 0.086, "weight_kept_percent": 97, "on_the_dopant_percent": 1.5, "split_in_the_minority_spin_between": [{"shift_eV": 0.054, "weight_percent": 80}, {"shift_eV": 0.271, "weight_percent": 17}], "minority_spin_over_majority_eV": 0.011}, "valence_edge": {"note": "It isn't well defined, since the dopant spreads its weight over levels that lie well apart.", "split_in_the_minority_spin_between": [{"shift_eV": -0.214, "weight_percent": 54}, {"shift_eV": 0.387, "weight_percent": 42}]}, "impurity_bands_in_the_gap": [{"spin": "minority", "mean_eV": 0.2, "range_eV": [-0.07, 0.39], "filled_percent": 25, "on_the_dopant_percent": 14, "on_its_neighbours_percent": 34, "can_hold_electrons": 1}], "energies_looked_at_eV": [-0.9, 6.2]}, "TASK, a meta-GGA made for band gaps": {"k_mesh": "6×6×6, shifted off Γ", "spin": "It was started with a moment, and the array's moments are all parallel. An edge's level is the two spins' mean.", "outcome": "The dopant mixes so strongly with the host's valence band that its holes are neither clearly free nor clearly bound, so they are given no number, Fermi level or mass.", "moment_bohr_magnetons": {"cell": 0.78, "in_the_dopant's_sphere": 0.07, "in_its_neighbours'": 0.26}, "undoped_gap_eV": 2.955, "conduction_edge": {"shift_eV": 0.089, "weight_kept_percent": 97, "on_the_dopant_percent": 1.6, "split_in_the_minority_spin_between": [{"shift_eV": 0.063, "weight_percent": 86}, {"shift_eV": 0.343, "weight_percent": 10}], "minority_spin_over_majority_eV": 0.008}, "valence_edge": {"note": "It isn't well defined, since the dopant spreads its weight over levels that lie well apart.", "split_in_the_minority_spin_between": [{"shift_eV": -0.227, "weight_percent": 53}, {"shift_eV": 0.396, "weight_percent": 43}]}, "impurity_bands_in_the_gap": [{"spin": "minority", "mean_eV": 0.2, "range_eV": [-0.08, 0.4], "filled_percent": 27, "on_the_dopant_percent": 14, "on_its_neighbours_percent": 34, "can_hold_electrons": 1}], "energies_looked_at_eV": [-1.0, 6.5]}, "LAK, a meta-GGA made for gaps and bonding": {"k_mesh": "6×6×6, shifted off Γ", "spin": "It was started with a moment, and the array's moments are all parallel. An edge's level is the two spins' mean.", "outcome": "The dopant mixes so strongly with the host's valence band that its holes are neither clearly free nor clearly bound, so they are given no number, Fermi level or mass.", "moment_bohr_magnetons": {"cell": 0.93, "in_the_dopant's_sphere": 0.09, "in_its_neighbours'": 0.3}, "undoped_gap_eV": 3.008, "conduction_edge": {"shift_eV": 0.074, "weight_kept_percent": 97, "on_the_dopant_percent": 1.5, "split_in_the_minority_spin_between": [{"shift_eV": 0.048, "weight_percent": 83}, {"shift_eV": 0.25, "weight_percent": 14}], "minority_spin_over_majority_eV": 0.005}, "valence_edge": {"note": "It isn't well defined, since the dopant spreads its weight over levels that lie well apart.", "split_in_the_minority_spin_between": [{"shift_eV": -0.205, "weight_percent": 57}, {"shift_eV": 0.448, "weight_percent": 39}]}, "impurity_bands_in_the_gap": [{"spin": "minority", "mean_eV": 0.27, "range_eV": [0.02, 0.45], "filled_percent": 21, "on_the_dopant_percent": 15, "on_its_neighbours_percent": 35, "can_hold_electrons": 1}], "energies_looked_at_eV": [-1.0, 6.6]}}, "run_times": ["PBEsol relaxation of a doped cell in VASP, 12 runs (72 atoms): 150 to 510 s each on 8 vCPUs (AMD EPYC, Intel Xeon).", "r²SCAN relaxation of a doped cell in VASP, 3 runs (72 atoms): 745 to 2,276 s each on 32 vCPUs (AMD EPYC, Intel Xeon).", "r²SCAN stress of the doped cell in VASP (72 atoms): 2,017 s on 32 vCPUs (AMD EPYC).", "r²SCAN stress of the undoped cell in VASP (72 atoms): 927 s on 32 vCPUs (AMD EPYC).", "r²SCAN bands of the doped cell in VASP (72 atoms): 1,622 s on 32 vCPUs (AMD EPYC).", "r²SCAN bands of the undoped cell in VASP (72 atoms): 550 s on 32 vCPUs (AMD EPYC).", "TASK bands of the doped cell in VASP (72 atoms): 1,691 s on 32 vCPUs (AMD EPYC).", "TASK bands of the undoped cell in VASP (72 atoms): 404 s on 32 vCPUs (AMD EPYC).", "TASK bands of the undoped cell with carriers in a uniform background in VASP (72 atoms): 441 s on 32 vCPUs (AMD EPYC).", "LAK bands of the doped cell in VASP (72 atoms): 1,280 s on 32 vCPUs (AMD EPYC).", "LAK bands of the undoped cell in VASP (72 atoms): 371 s on 32 vCPUs (Intel Xeon).", "HSE06 bands of the doped cell in VASP (72 atoms): 3,760 s on 32 vCPUs (AMD EPYC).", "HSE06 bands of the undoped cell in VASP (72 atoms): 1,266 s on 32 vCPUs (AMD EPYC)."]}